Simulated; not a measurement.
{"formula": "MgNb2Ir3", "space_group": "P4/mmm", "property": "relaxed structure and formation energy", "method": {"name": "r²SCAN", "program": "dft", "known_error": "On alloys and other crystals with few anions or none in our tests, it missed measured formation enthalpies by 0.05 eV per atom and volumes by 1.5% on average. Its competing phases and elements may have used any of our builds. Put on one zero, their energies agreed within 0.13 meV per atom in nine of ten, but about one magnetic run in fifty ended in another state."}, "notes": ["A learned potential took the relaxation's first steps, and DFT finished it. No distortion of lower symmetry was looked for, except any that an order of spins or orbitals brings, so the crystal may be unstable against one.", "The values with spin–orbit coupling rest on a further run, with no atom moved. All the others leave it out.", "The hull is built from a list of measured and predicted phases of these elements, in the same method. Most of those were relaxed by a learned potential and then loosely by DFT, which in a few left the potential's cell as it was.", "In our tests the cohesive energies of 22 transition metals missed by 0.4 eV per atom on average, and a compound carries its elements' errors in proportion.", "The states at the Fermi level are averaged over about 0.1 eV.", "A label such as Ir1 counts that element's sites, in the structure's order.", "The formation energy is relative to hcp Mg, bcc Nb and fcc Ir.", "Our list of phases has no other structure of this formula, so none was compared."], "values": {"formation_energy_eV_per_atom": -0.55, "energy_above_hull_meV_per_atom": 36, "cohesive_energy_eV_per_atom": 6.54, "band_gap_eV": 0.0, "states_at_fermi_level_per_eV_per_atom": 0.78, "unenhanced_sommerfeld_coefficient_mJ_per_K2_per_mol_of_atoms": 1.83, "density_g_per_cm3": 13.93, "volume_Å3_per_atom": 15.63, "magnetic_order": "none", "formation_energy_with_spin_orbit_eV_per_atom": -0.542, "band_gap_with_spin_orbit_eV": 0.0, "states_at_fermi_level_with_spin_orbit_per_eV_per_atom": 0.77, "dimensions_of_bonding": 3, "is_polar": false, "nearest_neighbours_Å": {"Nb–Ir": 2.71, "Mg–Ir": 2.74}, "neighbours": {"Mg": "8 Ir at 2.74 Å and 4 Mg at 2.95 Å [cuboctahedron]", "Nb": "8 Ir (4 at 2.71 and 4 at 2.82 Å) and 4 Nb at 2.95 Å [cuboctahedron]", "Ir1": "8 Nb at 2.82 Å and 4 Ir at 2.95 Å [cuboctahedron]", "Ir2": "4 Nb at 2.71 Å, 4 Mg at 2.74 Å and 4 Ir at 2.95 Å [cuboctahedron]"}, "shortest_distances_of_other_pairs_Å": {"Mg–Nb": 3.49}, "lowest_mixture_of_other_formulas": [{"formula": "Mg2NbIr3", "space_group": "Cmmm", "share_of_atoms": 0.5, "formation_energy_eV_per_atom": -0.582, "structure_is_from": "Alexandria"}, {"formula": "NbIr", "space_group": "Cmcm", "share_of_atoms": 0.5, "formation_energy_eV_per_atom": -0.59}], "energy_above_that_mixture_meV_per_atom": 36}, "structure": {"cell": {"a": 2.948, "c": 10.786}, "sites": [["Mg", "1a", 0, 0, 0], ["Nb", "2g", 0, 0, 0.324], ["Ir", "1d", 0.5, 0.5, 0.5], ["Ir", "2h", 0.5, 0.5, 0.1642]], "relaxed_in": "r²SCAN", "before_relaxation": {"source": "a calculated one from the Alexandria database", "space_group": "P4/mmm", "cell": {"a": 2.968, "c": 10.858}, "sites": [["Mg", "1a", 0, 0, 0], ["Nb", "2g", 0, 0, 0.3244], ["Ir", "1d", 0.5, 0.5, 0.5], ["Ir", "2h", 0.5, 0.5, 0.1628]]}}, "notes_on_the_results": {"notes": ["No lower state came from starting with parallel or opposed spins."]}, "run_times": {"relaxation_and_ground_state": ["The learned potential PET-MAD, first guess at the structure, which DFT may not use (6 atoms): 11 s on 4 vCPUs (AMD EPYC).", "r²SCAN single point, 13 runs: from 7 s (6 atoms, 324 k-points, light settings) to 26 s (12 atoms, 200 k-points, spin-polarised, light settings) on 4 vCPUs (AMD EPYC), summing to 3.1 min.", "r²SCAN relaxation (6 atoms, 392 k-points, 5 steps): 16 s on 4 vCPUs (AMD EPYC).", "r²SCAN relaxation (6 atoms, 972 k-points, 6 steps): 10 s on 16 vCPUs (AMD EPYC).", "r²SCAN single point with band energies (6 atoms, 484 k-points, bands at 238 k-points): 16 s on 4 vCPUs (AMD EPYC).", "r²SCAN single point with density of states (6 atoms, 200 k-points, 1,600-point k-mesh for the density of states): 15 s on 4 vCPUs (AMD EPYC).", "r²SCAN+SOC single point with density of states (6 atoms, 200 k-points, 1,600-point k-mesh for the density of states): 14 s on 16 vCPUs (AMD EPYC).", "Together these used 23 vCPU-minutes."]}}